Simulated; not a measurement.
{"formula": "NbCoIr2", "space_group": "Amm2", "property": "relaxed structure and formation energy", "method": {"name": "r²SCAN", "program": "dft", "known_error": "On magnetic metals in our tests, it missed measured formation enthalpies by 0.08 eV per atom and volumes by 2% on average. Its competing phases and elements may have used any of our builds. Put on one zero, their energies agreed within 0.13 meV per atom in nine of ten, but about one magnetic run in fifty ended in another state."}, "notes": ["A learned potential took the relaxation's first steps, and DFT finished it. No distortion of lower symmetry was looked for, except any that an order of spins or orbitals brings, so the crystal may be unstable against one.", "The values with spin–orbit coupling rest on a further run, with no atom moved and the spins started along c. All the others leave it out.", "The hull is built from a list of measured and predicted phases of these elements, in the same method. Most of those were relaxed by a learned potential and then loosely by DFT, which in a few left the potential's cell as it was.", "In our tests the cohesive energies of 22 transition metals missed by 0.4 eV per atom on average, and a compound carries its elements' errors in proportion.", "The states at the Fermi level are averaged over about 0.1 eV.", "A label such as Nb1 counts that element's sites, in the structure's order.", "The formation energy is relative to bcc Nb, ferromagnetic fcc Co (lower in r²SCAN than its usual form) and fcc Ir.", "Our list of phases has no other structure of this formula, so none was compared.", "r²SCAN puts the magnetic metals Cr, Fe and Co too low in energy beside many of their compounds, so one that has been made can seem unstable, most of all where that element is among its competing phases. In our tests, the formation energies of CoSb, Co₂P, Zr₂Co, HfCo₂, FeGe, FeSi and Cr₃Si lay about 0.1 to 0.2 eV per atom above measured ones, but those of Pt's alloys with Cr or Fe (CrPt₃, FePt, FePt₃ and Fe₃Pt) lay about as far below.", "r²SCAN can give a metal moments that are too large, or that the real one lacks, and can choose the wrong order."], "values": {"formation_energy_eV_per_atom": -0.481, "energy_above_hull_meV_per_atom": 10, "cohesive_energy_eV_per_atom": 6.83, "band_gap_eV": 0.0, "states_at_fermi_level_per_eV_per_atom": 0.41, "unenhanced_sommerfeld_coefficient_mJ_per_K2_per_mol_of_atoms": 0.96, "density_g_per_cm3": 15.73, "volume_Å3_per_atom": 14.15, "magnetic_order": "antiferromagnetic", "kind_of_order_is_decided_in_this_method": true, "net_moment_μB_per_formula_unit": 0.0, "formation_energy_with_spin_orbit_eV_per_atom": -0.48, "band_gap_with_spin_orbit_eV": 0.0, "states_at_fermi_level_with_spin_orbit_per_eV_per_atom": 0.41, "dimensions_of_bonding": 3, "is_polar": true, "nearest_neighbours_Å": {"Ir–Ir": 2.64, "Co–Ir": 2.66, "Nb–Ir": 2.68}, "neighbours": {"Nb1": "8 Ir (6 at 2.72 and 2 at 2.75 Å) and 4 Co (2 at 2.72 and 2 at 2.73 Å) [anticuboctahedron]", "Nb2": "8 Ir at 2.68 to 2.78 Å and 4 Co at 2.71 Å [anticuboctahedron]", "Co": "6 Ir at 2.66 to 2.76 Å, 2 Co at 2.69 and 2.80 Å and 4 Nb (2 at 2.71, 1 at 2.72 and 1 at 2.73 Å) [anticuboctahedron]", "Ir1": "4 Co (2 at 2.69 and 2 at 2.76 Å), 4 Ir at 2.69 Å and 4 Nb (2 at 2.72 and 2 at 2.75 Å) [anticuboctahedron]", "Ir2": "4 Ir (2 at 2.64 and 2 at 2.81 Å), 4 Co at 2.67 Å and 4 Nb (2 at 2.72 and 2 at 2.75 Å) [anticuboctahedron]", "Ir3": "6 Ir at 2.64 to 2.81 Å, 2 Co at 2.66 Å and 4 Nb (1 at 2.68, 2 at 2.72 and 1 at 2.78 Å) [anticuboctahedron]"}, "shortest_distances_of_other_pairs_Å": {"Nb–Nb": 3.8}, "lowest_mixture_of_other_formulas": [{"formula": "NbIr3", "space_group": "P6_3/mmc", "share_of_atoms": 0.5, "formation_energy_eV_per_atom": -0.687, "structure_is_by_analogy": true}, {"formula": "NbIr", "space_group": "Cmcm", "share_of_atoms": 0.25, "formation_energy_eV_per_atom": -0.59}, {"formula": "Co", "share_of_atoms": 0.25}], "energy_above_that_mixture_meV_per_atom": 10}, "structure": {"cell": {"a": 4.37, "b": 5.495, "c": 9.427}, "sites": [["Nb", "2a", 0, 0, 0], ["Nb", "2b", 0.5, 0, 0.3296], ["Co", "4d", 0, 0.2449, 0.7488], ["Ir", "2a", 0, 0, 0.5014], ["Ir", "2b", 0.5, 0, 0.8283], ["Ir", "4e", 0.5, 0.2461, 0.5875]], "relaxed_in": "r²SCAN", "before_relaxation": {"source": "a calculated one from the Open Quantum Materials Database", "space_group": "Amm2", "cell": {"a": 4.375, "b": 5.503, "c": 9.472}, "sites": [["Nb", "2a", 0, 0, 0], ["Nb", "2b", 0.5, 0, 0.3312], ["Co", "4d", 0, 0.2423, 0.75], ["Ir", "2a", 0, 0, 0.5031], ["Ir", "2b", 0.5, 0, 0.8295], ["Ir", "4e", 0.5, 0.2457, 0.5896]]}}, "notes_on_the_results": {"notes": ["The NbIr₃ in the mixture lies 9 meV per atom below a measured form, which is in space group Pm-3m (COD 1538111)."]}, "run_times": {"relaxation_and_ground_state": ["The learned potential PET-OMat, first guess at the structure, which DFT may not use (8 atoms): 12 s on 4 vCPUs (AMD EPYC).", "r²SCAN single point, 7 runs (8 atoms): from 8 s (288 k-points, light settings) to 41 s (288 k-points, spin-polarised, light settings) on 4 vCPUs (Intel Xeon), summing to 3.1 min.", "r²SCAN single point, 15 runs (spin-polarised): from 20 s (16 atoms, 168 k-points, light settings) to 68 s (16 atoms, 384 k-points) on 16 vCPUs, summing to 8.7 min.", "r²SCAN relaxation, 8 runs (spin-polarised): from 16 s (8 atoms, 320 k-points, 5 steps) to 2.7 min (16 atoms, 392 k-points, 4 steps) on 16 vCPUs, summing to 9.6 min.", "r²SCAN single point with band energies (16 atoms, 392 k-points, bands at 282 k-points, spin-polarised): 2.3 min on 16 vCPUs (Intel Xeon).", "r²SCAN single point with density of states (16 atoms, 105 k-points, 840-point k-mesh for the density of states, spin-polarised): 38 s on 16 vCPUs (AMD EPYC).", "r²SCAN+SOC single point with density of states (16 atoms, 105 k-points, 840-point k-mesh for the density of states): 3.3 min on 16 vCPUs (Intel Xeon).", "Together these used 6.8 vCPU-hours."]}}